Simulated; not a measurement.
{"molecule": "SbH2(OtBu)", "what": "The cross section and rate for the ionisation of (tert-butoxo)dihydridoantimony by electrons, with its polarisability, in the gas", "formula": "C4H11OSb", "ligands": {"OtBu": "tert-butoxo"}, "about": "Each species is calculated as one molecule in vacuum, in its lowest form found. Molecules are chosen to fill series, and some have never been made.", "series": ["The ions of MH2(OtBu), in the gas", "The ions of Sb(OtBu)X2, in the gas", "The ions of SbH2X, in the gas"], "method": {"structure": "The lowest form found of the neutral, a singlet, from starts that the learned potential OrbMol-v2 proposed. It was relaxed in ωB97X-D3(BJ), in PySCF.", "cross_section": "The binary-encounter-Bethe (BEB) model of Kim and Rudd (Phys. Rev. A 50, 3954), a formula with no fitted constant, on the binding and kinetic energies of Hartree–Fock orbitals from PySCF 2.15.1. Those are in def2-TZVP. The level with the largest share (53%) of the orbital that ωB97X-D3(BJ)'s ion lacks is moved to ωB97M-V's vertical ionisation energy, as is any that lies above that, and the others keep Hartree–Fock's energies, which are often too deep. The rates depend strongly on those levels, so they're rougher than the peak. It's the total over all the ions that a collision gives, but leaves out excitation followed by autoionisation. Orbitals of like energies are listed together. Atoms beyond Ne have that basis uncontracted, and SBKJC core potentials, after Huo and Kim (Chem. Phys. Lett. 319, 576). Ionisation from those cores is left out.", "on_G₀W₀'s_levels": "The same sum, on ωB97X-D3(BJ)'s orbitals in that basis, with their binding energies from PySCF's G₀W₀ (density-fitted, by analytic continuation), and with no level moved. Each estimates a band of the photoelectron spectrum, without spin–orbit coupling, though beyond about 20 eV a real band often breaks up into satellites. Levels that DFT puts deeper than 40 eV only keep DFT's energies, and are marked so. A level's make-up is Löwdin's, in the free atoms' orbitals.", "dipole_and_polarisability": "ωB97M-V without its VV10 term, in PySCF, with all electrons in x2c-TZVPPall and diffuse functions. The polarisability is the electronic part alone, from the dipole in small static fields."}, "checks_against_measurements": ["On 13 measured peak cross sections of main-group molecules (etchants, CO2 and halides of Si, Ga, Ge and Sn), BEB on Hartree–Fock's levels is off by a mean of 1.54 Å² (20.6%), and it misses the limits that were set beforehand (20% in values, 50% in their differences, and 85% of those with the right sign). Its mean signed error is -9.8%, and its largest is 3.71 Å². Its differences between related molecules are 38% off, and 10 of the 11 that are clearly not zero have the right sign. On those 13, BEB on G₀W₀'s levels is off by 22.7%, and misses the limits too. On 7 more (alcohols, oxides of nitrogen and C2H2), which are too few to judge, the two are off by 12.5% and 20.6%, or 16.1% and 19.5% with a rough value for SiMe4.", "The rates, and the cross sections away from the peak, aren't checked.", "On 240 measured photoelectron bands up to 20 eV, of 50 small closed-shell molecules with no metal (matched in order), G₀W₀ is off by a mean of 0.24 eV (1.6%) and at most 1.0 eV, which passes the limit of 3% that was set beforehand. On 58 measured first bands of closed shells, many with heavy atoms, G₀W₀ is off by a mean of 0.15 eV (1.3%) and at most 0.5 eV, which passes the limit of 3% that was set beforehand. Radicals' aren't checked.", "On 16 measured polarisabilities (of hydrides, halides, three metallocenes and OsO4), ωB97M-V is off by a mean of 0.31 Å³ (3.6%), which passes the limit of 6% that was set beforehand, as do its trends. It had no case like this one, so this counts as unchecked."], "vertical_ionisation_energy_eV": {"ωB97M-V": 9.44, "PBE0-D3(BJ)": 9.18, "r²SCAN-D4": 9.01, "B2GP-PLYP-D3(BJ)": 9.32, "CCSD(T)": 9.56}, "Hartree–Fock_orbitals_[binding_eV,kinetic_eV,electrons]": [[9.7, 15.1, 2, "moved to the ionisation energy"], [11.3, 44.3, 2], [11.7, 46.6, 2], [12.8, 21.1, 2], [13.6, 36.6, 4], [13.9, 28.4, 2], [14.1, 35.9, 2], [15.0, 28.8, 4], [16.5, 27.3, 2], [16.7, 31.2, 2], [17.1, 30.9, 2], [19.2, 27.9, 2], [21.3, 30.0, 2], [25.4, 34.7, 4], [28.7, 40.6, 2], [35.8, 66.4, 2], [305.6, 435.9, 8], [558.7, 794.5, 2]], "BEB_cross_section_Å²": {"10 eV": 0.125, "12 eV": 0.656, "15 eV": 2.19, "20 eV": 5.93, "30 eV": 11.4, "50 eV": 15.9, "70 eV": 16.8, "100 eV": 16.3, "200 eV": 12.8, "500 eV": 7.47, "1000 eV": 4.51}, "its_peak": {"eV": 73, "Å²": 16.8}, "BEB_rate_coefficient_for_Maxwellian_electrons_m³_per_s": {"kT = 2 eV": {"value": 3.9e-16, "with_the_methods'_highest_and_lowest_ionisation_energies": [3.7e-16, 4.7e-16]}, "kT = 3 eV": {"value": 3.2e-15, "with_the_methods'_highest_and_lowest_ionisation_energies": [3.1e-15, 3.6e-15]}, "kT = 5 eV": {"value": 2.1e-14, "with_the_methods'_highest_and_lowest_ionisation_energies": [2.1e-14, 2.3e-14]}, "kT = 10 eV": {"value": 1.1e-13, "with_the_methods'_highest_and_lowest_ionisation_energies": [1.1e-13, 1.2e-13]}}, "on_G₀W₀'s_levels": {"G₀W₀_levels_[binding_eV,kinetic_eV,electrons,make-up]": [[9.6, 21.5, 2, "50% Sb 5p"], [10.1, 47.9, 2, "52% O 2p"], [10.6, 49.3, 2, "48% O 2p, 31% C 2p"], [12.1, 22.8, 2, "43% H 1s, 32% C 2p"], [12.5, 37.8, 2, "50% C 2p, 28% H 1s"], [12.6, 31.8, 2, "38% C 2p, 35% H 1s"], [13.2, 28.8, 2, "55% C 2p, 42% H 1s"], [13.2, 36.0, 2, "41% C 2p, 29% H 1s"], [14.1, 28.2, 4, "53% C 2p, 32% H 1s"], [15.4, 28.9, 4, "62% C 2p, 23% H 1s"], [15.9, 31.3, 2, "49% C 2p, 22% H 1s"], [17.5, 33.3, 2, "27% H 1s, 24% C 2p"], [19.2, 25.3, 2, "37% Sb 5s, 22% H 1s"], [22.4, 35.4, 4, "46% C 2s, 32% H 1s"], [24.8, 42.0, 2, "51% C 2s"], [30.0, 65.5, 2, "61% O 2s"], [279.6, 435.5, 8, "99% C 1s", "DFT's"], [522.4, 793.8, 2, "100% O 1s", "DFT's"]], "BEB_cross_section_Å²": {"10 eV": 0.0691, "12 eV": 0.769, "15 eV": 2.83, "20 eV": 7.18, "30 eV": 13.3, "50 eV": 18.0, "70 eV": 18.8, "100 eV": 18.2, "200 eV": 14.2, "500 eV": 8.21, "1000 eV": 4.95}, "its_peak": {"eV": 70, "Å²": 18.8}, "BEB_rate_coefficient_for_Maxwellian_electrons_m³_per_s": {"kT = 2 eV": 4.7e-16, "kT = 3 eV": 3.9e-15, "kT = 5 eV": 2.6e-14, "kT = 10 eV": 1.3e-13}, "agreement": "Its first level, at 9.61 eV, is 2% above ωB97M-V's vertical ionisation energy without its spin–orbit shift. Its peak is 12% above that on Hartree–Fock's levels, and its rate at kT = 3 eV is 22% above theirs."}, "in_ωB97M-V": {"dipole_moment_D": 0.95, "mean_polarisability_Å³": 14.4}, "atoms_in_ωB97X-D3(BJ)_Å": "Sb 0.000 0.000 0.000; H -1.682 -0.001 -0.330; H -0.216 1.247 1.157; C 0.073 -0.818 3.521; C -0.623 -1.683 2.468; C -0.475 -3.166 2.815; C -2.102 -1.313 2.350; O 0.054 -1.532 1.207; H 1.137 -1.088 3.589; H -0.388 -0.958 4.512; H 0.000 0.251 3.264; H 0.591 -3.439 2.852; H -0.963 -3.786 2.047; H -0.931 -3.390 3.792; H -2.579 -1.889 1.542; H -2.234 -0.241 2.139; H -2.628 -1.536 3.292", "run_times": ["ωB97X-D3(BJ) relaxations of a neutral species, with its vibrations, and its single points in four functionals and with spin–orbit coupling, and its ions at that structure, its Hartree–Fock orbitals and its dipole in small fields, in PySCF (17 atoms): 622 s on 8 vCPUs (AMD EPYC).", "ωB97X-D3(BJ) single points of a neutral and its cation, with the neutral's Hartree–Fock orbitals and G0W0 levels, in PySCF (17 atoms): 72 s on 8 vCPUs (AMD EPYC)."]}